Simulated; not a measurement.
{"fragment": "O", "formula": "O", "covered_by": "Si*, 18 in the cell, or 15.6 a nm²", "face": "NiSi₂(111)", "about": "Part of a network of reactions for the thermal atomic layer deposition of NiSi2 on itself. The slab was cut from the crystal at rev-vdW-DF2's lattice (a = 5.437 Å), and is 10.9 Å thick, with its lowest 50% of atoms held and Si outermost. In rev-vdW-DF2 it had the lowest surface energy of 18 endings of 9 low-index faces that aren't polar, each in its smallest cell, at chemical potentials midway between those of the film's equilibria with its two neighbouring solids. In rev-vdW-DF2's tests of this slab with Cl, CO and an adatom, a finer k-mesh than the energies' moved an energy of adsorption by up to 0.02 eV (2.5%), a wider cell (where the site was the same) by 0.009 eV (1.1%), and more held layers by 0.01 eV (1.2%), where the percentages are of those energies' mean size.", "method": "Plane-wave PAW DFT in our DFT code. rev-vdW-DF2 made the structures and vibrations, from starts that learned potentials proposed, and r²SCAN+rVV10, optB88-vdW and RPBE are single points on those structures. optB88-vdW is close kin to rev-vdW-DF2, so their agreement shows little. RPBE has no dispersion, so it binds large fragments too weakly, to the slab and to each other. A star marks what is adsorbed. Energies are electronic, with no zero-point energy unless they say so. PET-MAD ran with D3 dispersion. The slab is Ni36Si72, with its lowest 54 atoms held, in a cell of 1.15 nm² by 27.5 Å, with a dipole correction. Its k-mesh is 2×2 shifted for structures and 3×3 shifted for energies, which are extrapolated from a Gaussian smearing of 0.2 eV. Each energy had a search for lower electronic states. rev-vdW-DF2's also tested for a magnet, and the other methods have spin only where it found one. In a bond or a structure the slab's atoms are marked (s) and the layer's (l), and z is from the slab's highest atom under the layer alone. Atoms count as bonded within 1.22 times the sum of their covalent radii plus 0.1 Å, and hollows of different stacking aren't told apart. Wavenumbers are with the slab held still, so by the reduced mass the stretch of a bond to one of its atoms is too low, by up to about half where that atom is much the lighter. The layer is held still too, so the stretch of a heavy atom's bond to one of its light atoms can be several times too low. The layer serves as the surface. Its atoms stay near their places in the lowest arrangement found in which all touch the slab, and none of the slab's moves by over about 1.8 Å. Each energy is taken against that layer alone. Whatever the equation names is added to the whole layer. Whether such a layer would form, or last at a process's temperature, isn't tested here.", "the_layer_alone_in_rev-vdW-DF2": {"copies_by_their_bonds": {"Si to 1 Ni and 3 Si": 9, "Si to 1 Si": 9}, "contacts_of_bonding_length_between_copies": {"Si–Si": 27}}, "known_errors": ["Against 9 binding energies of H, O and small molecules on Ru, Rh and Ir, derived from measurements, the mean absolute error was 0.33 eV (29% of the mean size) in rev-vdW-DF2, 0.49 (43%) in r²SCAN+rVV10, 0.33 (29%) in optB88-vdW and 0.29 (25%) in RPBE. In rev-vdW-DF2, all of them were too strong. RPBE's error is mostly that of NH₃ and two alkanes, which it binds too weakly or not at all. In rev-vdW-DF2, 7 differences between them of over 0.2 eV (0.61 on average) were 25% off, and 100% had the right sign. So rev-vdW-DF2 missed our pass mark (0.2 eV and 25%, with differences under 50% off and 85% right in sign). Trends between faces are barely tested. No measured case had a halogen, a precursor or a large ligand, or was on Mo or a compound.", "That check is of clean faces. Among spectators only two values were checked, water's binding among O on Ru and CO's barrier to burning among O on Rh (with 0.44 of a layer, against the measured 0.5), and the mean absolute error was 0.18 eV (20% of the mean size) in rev-vdW-DF2, 0.33 (37%) in r²SCAN+rVV10, 0.18 (21%) in optB88-vdW and 0.27 (30%) in RPBE. These are too few for a pass.", "A lower arrangement may exist. A fragment that is no step's reactant has seldom had such a start.", "Of 161 random states and tops on covered faces, a search twice as long from another seed found one lower by over 0.1 eV for 29 (18%), by 1.12 eV at most, and only a higher one for 25. It found one for 1 of the 2 that had none.", "In 14 random cases with no spin in the narrower cells, VASP's r²SCAN+rVV10 gave the saddles' heights over their two ends within 0.008 eV of this program's on average (1.0% of their mean size), and 0.04 eV at worst."], "search": "The learned potential PET-MAD relaxed 32 starts. Another learned potential relaxed the lowest again, with more starts. DFT relaxed 1 of the proposed structures.", "reaction": "H2O(g) → O* + H2(g)", "its_energy_eV": {"covered": {"rev-vdW-DF2": -0.7, "r²SCAN+rVV10": -0.74, "optB88-vdW": -0.86, "RPBE": -0.26, "range": "0.60 eV, 94% of their mean size (0.16 eV without RPBE)", "signs": "agree"}, "clean": {"rev-vdW-DF2": -0.07, "r²SCAN+rVV10": -0.01, "optB88-vdW": -0.22, "RPBE": 0.11}}, "rise_from_the_clean_face_eV": {"rev-vdW-DF2": -0.64, "r²SCAN+rVV10": -0.73, "optB88-vdW": -0.63, "RPBE": -0.37, "range": "0.36 eV, 61% of their mean size (0.10 eV without RPBE)", "signs": "agree"}, "in_rev-vdW-DF2": {"bonded": "O to 2 Si", "bonded_on_the_clean_face": "O to 1 Si", "bonds_to_the_slab_Å": {"O1–Si(l)": [1.65, 1.69]}, "bader_charge_e": -1.63, "work_function_eV": {"the_layer_alone": 4.77, "with_it": 4.76}, "wavenumbers_cm-1": "182 471 761", "structure_Å": "O1 0.00 0.00 2.75; Si(l) 0.01 -1.43 1.85; Si(l) -0.01 1.45 1.98"}, "run_times": ["a search for a fragment's layers with the learned potential PET-MAD (129 atoms): 3,088 s on 16 vCPUs (AMD EPYC).", "anneals by molecular dynamics, and relaxations with a learned potential, and not DFT (126 atoms): 99 s on one shared H100.", "relaxations with a learned potential, and not DFT, 2 runs (126 to 127 atoms): 1 to 4 s each on one shared H100.", "rev-vdW-DF2 relaxation of a slab in our DFT code, 3 runs (126 to 127 atoms): 89 to 224 s each on 16 vCPUs (AMD EPYC, Intel Xeon).", "rev-vdW-DF2 single point on a slab in our DFT code, with a search for lower electronic states, 3 runs (126 to 127 atoms): 58 to 525 s each on 16 vCPUs (AMD EPYC).", "a search for a fragment's poses with the learned potential PET-MAD (127 atoms): 90 s on 16 vCPUs (Intel Xeon).", "r²SCAN+rVV10 single point on a slab in our DFT code, with a search for lower electronic states, 2 runs (126 to 127 atoms): 168 to 252 s each on 16 vCPUs (AMD EPYC).", "optB88-vdW single point on a slab in our DFT code, with a search for lower electronic states, 2 runs (126 to 127 atoms): 82 to 95 s each on 16 vCPUs (AMD EPYC).", "RPBE single point on a slab in our DFT code, with a search for lower electronic states, 2 runs (126 to 127 atoms): 57 to 61 s each on 16 vCPUs (AMD EPYC).", "rev-vdW-DF2 force constants of an adsorbate by finite differences in our DFT code (127 atoms): 330 s on 16 vCPUs (Intel Xeon)."]}